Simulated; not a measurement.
{"formula": "Sr2RhO4", "space_group": "I4_1/acd", "property": "relaxed structure and formation energy", "method": {"name": "r²SCAN", "program": "dft", "known_error": "On oxides and halides in our tests, it missed measured formation enthalpies by 0.07 eV per atom and volumes by 1% on average. Its competing phases and elements may have used any of our builds. Put on one zero, their energies agreed within 0.13 meV per atom in nine of ten, but about one magnetic run in fifty ended in another state."}, "notes": ["A learned potential took the relaxation's first steps, and DFT finished it. No distortion of lower symmetry was looked for, except any that an order of spins or orbitals brings, so the crystal may be unstable against one.", "The hull is built from a list of measured and predicted phases of these elements, in the same method. Most of those were relaxed by a learned potential and then loosely by DFT, which in a few left the potential's cell as it was.", "In our tests the cohesive energies of 22 transition metals missed by 0.4 eV per atom on average, and a compound carries its elements' errors in proportion.", "The states at the Fermi level are averaged over about 0.1 eV.", "A label such as O1 counts that element's sites, in the structure's order.", "The formation energy is relative to fcc Sr (ferromagnetic in r²SCAN, unlike the real metal; the moments lower that metal by about 8 meV per Sr atom), fcc Rh and O₂ molecules.", "Without a U, r²SCAN can turn an insulating oxide or halide with moments into a metal.", "The calculation leaves out spin–orbit coupling, which is strong on Rh, and can change or remove the moments, and with them the order and any gap.", "r²SCAN can give a metal moments that are too large, or that the real one lacks, and can choose the wrong order."], "caution": "Some of these results are doubtful; see the notes after them.", "structure": {"origin_choice": 2, "cell": {"a": 5.447, "c": 25.846}, "sites": [["Sr", "16d", 0, 0.25, 0.0508], ["Rh", "8a", 0, 0.25, 0.375], ["O", "16d", 0, 0.25, 0.2953], ["O", "16f", 0.2001, 0.4501, 0.125]], "relaxed_in": "r²SCAN", "before_relaxation": {"source": "a calculated one from the Materials Project", "space_group": "C2/c", "cell": {"a": 7.849, "b": 7.857, "c": 13.504, "beta": 105.86}, "sites": [["Sr", "8f", 0.0815, 0.1243, 0.3978], ["Sr", "8f", 0.0833, 0.3738, 0.8975], ["Rh", "8f", 0.2496, 0.3753, 0.25], ["O", "4e", 0, 0.3217, 0.25], ["O", "4e", 0, 0.9265, 0.25], ["O", "8f", 0.175, 0.3659, 0.0899], ["O", "8f", 0.1783, 0.1156, 0.59], ["O", "8f", 0.1935, 0.3751, 0.7394]]}}, "values": {"formation_energy_eV_per_atom": -2.217, "energy_above_hull_meV_per_atom": 0, "cohesive_energy_eV_per_atom": 5.13, "band_gap_eV": 0.0, "states_at_fermi_level_per_eV_per_atom": 0.37, "unenhanced_sommerfeld_coefficient_mJ_per_K2_per_mol_of_atoms": 0.87, "density_g_per_cm3": 5.93, "volume_Å3_per_atom": 13.69, "magnetic_order": "ferromagnetic", "kind_of_order_is_decided_in_this_method": false, "net_moment_μB_per_formula_unit": 1.0, "dimensions_of_bonding": 3, "is_polar": false, "nearest_neighbours_Å": {"Rh–O": 1.96, "Sr–O": 2.46}, "neighbours": {"Sr": "7 O (2 at 2.46, 1 at 2.48 and 4 at 2.73 Å) [2 more O at 3.00 Å]", "Rh": "6 O (4 at 1.96 and 2 at 2.06 Å) [RhO₆ octahedron]", "O1": "1 Rh at 2.06 Å and 5 Sr (1 at 2.48 and 4 at 2.73 Å)", "O2": "2 Rh at 1.96 Å (157° apart) and 2 Sr at 2.46 Å"}, "shortest_distances_of_other_pairs_Å": {"Sr–Rh": 3.33, "Sr–Sr": 3.78, "Rh–Rh": 3.85}, "lowest_mixture_of_other_formulas": [{"formula": "Sr3Rh2O7", "space_group": "Ccce", "share_of_atoms": 0.686, "formation_energy_eV_per_atom": -2.055, "structure_is_from": "the Materials Project"}, {"formula": "Sr4RhO6", "space_group": "R-3c", "share_of_atoms": 0.314, "formation_energy_eV_per_atom": -2.512, "structure_is_from": "the Materials Project"}], "energy_above_that_mixture_meV_per_atom": -18}, "measured": ["Measurements find no magnetic order, at a low temperature (quoted by Liu et al., arXiv:0804.0762, 2008).", "The measured Debye temperature is about 440 K, from the low-temperature heat capacity, on a single crystal (Perry et al., New Journal of Physics, 2006).", "The measured Sommerfeld coefficient is 17.7 mJ/K² per mole of formula units, from 1.5 to 7 K, from the heat capacity, on a single crystal (Perry et al., New Journal of Physics, 2006).", "Measured: Sommerfeld coefficient 2.53 mJ/(K² mol of atoms) (from 1.5 to 7 K, from the heat capacity, on a single crystal)."], "notes_on_the_results": {"notes": ["The crystal's relaxation began in space group C2/c with 28 atoms in the primitive cell, and ended within 0.03 Å of the higher symmetry of space group I4_1/acd.", "Through its 7 O, Sr shares edges with 9 Sr and 4 Rh, and corners with 4 Sr and 1 Rh. Through its 6 O, Rh shares edges with 8 Sr, and corners with 2 Sr and 4 Rh (Rh–O–Rh 157°).", "Another structure of this formula, one from the Materials Project in space group I4/mmm, lies 12 meV per atom above the crystal.", "The relaxed crystal is itself among the listed phases, one from the Materials Project, and the Materials Project or the COD lists a sample in that entry's space group, which needn't be the relaxed crystal's.", "The magnetic order is undecided, since the lowest states are too close to rank with confidence."]}, "run_times": {"relaxation_and_ground_state": ["The learned potential PET-MAD, first guess at the structure, which DFT may not use (28 atoms): 13 s on 4 vCPUs (AMD EPYC).", "r²SCAN single point, 10 runs: from 8 s (28 atoms, 75 k-points, light settings) to 1.9 min (56 atoms, 162 k-points, spin-polarised) on 16 vCPUs (AMD EPYC), summing to 5.5 min.", "r²SCAN relaxation, 8 runs: from 31 s (28 atoms, 243 k-points, spin-polarised, 4 steps) to 1.9 min (28 atoms, 324 k-points, spin-polarised, 4 steps) on 16 vCPUs (AMD EPYC), summing to 10 min.", "r²SCAN single point, 2 runs (28 atoms, 75 k-points, spin-polarised, light settings): 2.8 to 3.0 min each on 16 vCPUs (AMD EPYC).", "r²SCAN single point with band energies, 2 runs (28 atoms, 324 k-points, spin-polarised): 49 s (bands at 4 k-points) and 78 s (bands at 110 k-points) on 16 vCPUs (AMD EPYC).", "Together these used 6.3 vCPU-hours."]}}